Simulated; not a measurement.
{"material": "amorphous SiO₂/largely crystalline HfO₂ with an oxide layer of 50% Lu and 50% Tl", "family": "dipole layers between amorphous silica and largely crystalline hafnia", "design": {"dopant": "Tl", "codopant": "Lu", "share": 50}, "added_cations_1e14_per_cm2": {"Lu": 3.63, "Tl": 3.63}, "method": "Learned potentials made this structure. NEP89 quenched the two films, and PET-MAD relaxed them, and then, with every mass set to 25 u, melted the middle of the stack at 5000 K, held it at 3200 K for 4.5 ps, cooled it to 1400 K in 9 ps and then to 100 K, and relaxed it. r²SCAN at 500 eV (PAW, Γ point, dipole correction) then relaxed it for up to 12 steps, towards 0.12 eV/Å. Atoms tagged 0 stayed where the potentials put them, and those tagged 2 moved as one body. The undoped stacks' and crystalline oxides' values were calculated beforehand in the DFT code, with the same PAW files. A threshold shift is the vacuum step of a blank, which is the same stack with a layer of HfO₂, less this stack's.", "check_against_measurements": "This method missed its check: for six elements, differences between mean shifts were 0.32 V off, where 0.25 was allowed and predicting no change gives 0.44. That supports a large change's direction, and not its size. The other quantities are unchecked. No measured shift was compared for Lu. No measured shift was compared for Tl.", "limits": "There is no silicon channel, gate metal or fixed charge, and the layer was put at the interface by hand. The potentials have no explicit long-range electrostatics. PET-MAD's energies favour large dipoles more than r²SCAN's do, so it probably exaggerates differences between layers. The slab's free faces can set its gap. The melt's height is fixed by an assumed volume for each oxide, which the added thickness mostly repeats.", "note": "This is one small glass. Its step scatters from glass to glass by 0.6 to 1.2 V, depending on the layer, so only the mean of many is a prediction. A state's shares are as the DFT code divides it among the atoms, and another division would give other shares.", "zero_of_the_shifts": "The blank only adds HfO₂ to HfO₂, which should shift nothing, yet its vacuum step lies 0.26 ± 0.05 V from that of the stack with no layer, for an unknown cause. So the zero of these shifts is unsure by about that much, and those from the blank were mostly more negative than the measured ones.", "threshold_shift_of_all_cells_V": {"mean": -0.734, "standard_error": 0.084, "cells": 125, "mean_from_the_stack_with_no_layer": -0.454}, "r2SCAN": {"vacuum_step_hafnia_less_silica_eV": -0.926, "slab_gap_eV": 3.684, "highest_filled_state_shares": {"O": 0.62, "Si": 0.0, "Hf": 0.02, "Tl": 0.33, "Lu": 0.03}, "lowest_empty_state_shares": {"O": 0.45, "Si": 0.02, "Hf": 0.14, "Tl": 0.34, "Lu": 0.06}, "threshold_shift_V": -0.364, "largest_force_left_eV_per_angstrom": 0.249, "dopants": {"Lu": {"effective_coordination_number": 4.48, "oxygen_bond_angstrom": 2.154, "share_of_its_oxygens_on_Si": 0.25, "share_of_its_oxygens_on_Hf": 0.75}, "Tl": {"effective_coordination_number": 3.37, "oxygen_bond_angstrom": 2.616, "share_of_its_oxygens_on_Si": 0.44, "share_of_its_oxygens_on_Hf": 0.56}}, "Si_O_Si_bridges": 47, "oxygens_on_one_Si": 3, "O_O_bonds": 0}, "structure_from_the_learned_potentials": {"cell_angstrom": [10.5, 10.5, 29.0], "elements": "O O O Si O Si Si Si Si O O O Si O O Si O O Si O Si O O Si O Si O Si O Si O O O O O Si O O Si O Si O O O O O O Si O O O O O O O Si O Si Si Si Si O Si O O O O O Si O O O O Hf O Hf Hf O O O O O O O O O Hf Hf O O O Hf O Hf O O O O Hf O Hf O O O Hf O Hf Hf O O O O Hf Hf Hf O Hf Hf O Hf O O O Hf Hf Hf O O O Hf O Hf O O O O O O O O Hf O O O Tl Lu O Lu Lu O O O Tl O Tl O O O Lu Tl", "tags": "1010011110010111110000110000100011111101010100100001000111101011010101002212212212222111212111222221221121112122122111121111221212211121211112221111111111111111", "positions_angstrom": [[2.584, 5.049, 10.248], [8.64, 5.703, 7.475], [2.134, 9.749, 9.112], [5.654, 4.928, 6.665], [6.681, 10.021, 8.774], [5.915, 0.929, 9.069], [0.636, 4.148, 12.794], [2.472, 6.218, 11.362], [1.471, 4.72, 9.107], [6.353, 4.644, 8.111], [8.553, 8.902, 7.357], [1.323, 2.795, 12.249], [1.719, 0.686, 8.456], [7.795, 0.854, 12.164], [8.725, 9.186, 11.883], [9.07, 0.319, 11.214], [4.539, 0.537, 9.896], [0.138, 0.366, 11.868], [2.967, 1.622, 5.887], [2.766, 3.223, 5.576], [8.082, 9.222, 8.854], [2.188, 3.916, 7.945], [8.502, 6.669, 12.299], [1.335, 1.378, 11.407], [8.873, 7.211, 5.328], [7.969, 4.474, 8.322], [9.904, 9.843, 5.316], [2.728, 4.519, 6.529], [9.791, 4.3, 11.869], [0.227, 0.651, 5.857], [0.451, 7.987, 6.697], [4.494, 1.259, 5.393], [9.318, 1.982, 10.649], [9.056, 10.249, 9.655], [8.262, 4.401, 9.879], [2.752, 8.291, 9.327], [1.482, 1.568, 9.798], [6.296, 7.746, 11.666], [8.563, 2.838, 5.934], [2.726, 0.734, 11.913], [8.208, 5.837, 5.904], [6.628, 1.966, 10.106], [2.876, 1.287, 7.481], [5.228, 1.483, 12.26], [8.455, 3.114, 7.548], [5.592, 3.574, 5.8], [1.551, 5.505, 12.536], [9.53, 8.482, 6.143], [0.432, 0.506, 7.472], [6.58, 5.996, 5.857], [1.726, 0.815, 5.195], [1.894, 7.536, 10.555], [4.114, 5.325, 6.791], [0.811, 6.047, 8.484], [7.326, 1.817, 5.518], [7.909, 7.855, 11.4], [4.437, 9.44, 12.117], [4.251, 0.447, 11.501], [4.758, 8.014, 11.405], [1.43, 6.865, 7.232], [6.715, 2.007, 11.766], [1.761, 5.754, 6.08], [9.48, 3.52, 10.465], [0.268, 3.83, 9.594], [8.563, 4.352, 5.248], [3.862, 6.765, 12.016], [5.712, 1.647, 7.632], [4.29, 8.182, 9.852], [5.797, 2.002, 6.061], [7.987, 7.859, 9.752], [2.737, 7.598, 7.862], [9.898, 2.016, 5.553], [8.269, 3.059, 21.992], [9.743, 10.058, 23.376], [7.784, 1.5, 16.195], [9.744, 3.058, 23.377], [1.905, 8.308, 22.273], [7.115, 7.99, 20.214], [0.538, 4.806, 23.744], [3.018, 6.558, 21.989], [6.891, 4.892, 20.216], [5.739, 6.56, 21.795], [8.597, 1.31, 23.805], [3.346, 4.808, 23.803], [8.267, 6.562, 21.993], [7.853, 4.894, 15.411], [5.658, 3.182, 19.771], [2.899, 8.471, 18.422], [0.538, 8.309, 23.747], [5.469, 0.682, 15.362], [5.738, 10.059, 21.796], [5.55, 10.201, 19.604], [9.737, 4.906, 19.95], [8.596, 6.572, 19.477], [0.492, 3.058, 21.789], [5.786, 1.308, 23.752], [3.02, 3.059, 21.988], [8.598, 8.311, 23.805], [4.492, 3.057, 23.379], [4.422, 1.469, 19.806], [7.156, 1.31, 22.28], [3.345, 1.309, 23.802], [9.341, 6.207, 17.632], [6.896, 10.308, 18.058], [7.157, 4.81, 22.279], [4.792, 4.736, 16.182], [5.413, 6.559, 19.659], [0.281, 10.014, 19.7], [0.489, 10.057, 21.79], [1.885, 3.366, 18.797], [0.49, 6.559, 21.79], [8.599, 4.811, 23.804], [6.91, 9.938, 16.071], [7.154, 8.31, 22.282], [1.908, 4.807, 22.273], [1.612, 1.237, 20.224], [3.243, 4.589, 17.589], [2.798, 1.373, 18.568], [9.605, 1.232, 19.46], [4.489, 10.058, 23.38], [1.378, 10.431, 18.06], [6.953, 1.403, 20.095], [1.521, 4.886, 16.612], [9.991, 4.921, 16.221], [1.906, 1.309, 22.273], [9.743, 6.559, 23.376], [10.215, 6.626, 15.252], [5.787, 4.808, 23.749], [1.715, 8.063, 16.89], [4.49, 6.557, 23.379], [5.742, 3.058, 21.795], [8.073, 1.699, 18.163], [9.651, 8.41, 19.069], [4.581, 8.404, 19.812], [3.345, 8.308, 23.801], [1.778, 8.561, 20.065], [0.538, 1.31, 23.744], [6.579, 3.036, 17.998], [6.822, 6.476, 18.244], [4.006, 10.17, 18.105], [0.053, 3.162, 19.569], [3.017, 10.059, 21.989], [8.266, 10.06, 21.992], [5.786, 8.308, 23.754], [3.52, 10.012, 14.908], [5.716, 2.673, 16.08], [9.548, 3.179, 17.731], [8.244, 4.869, 13.324], [10.122, 8.067, 16.85], [6.055, 8.2, 15.72], [4.333, 4.635, 19.453], [8.859, 9.454, 15.823], [10.023, 1.011, 15.102], [3.819, 2.581, 17.231], [2.527, 6.682, 15.072], [3.823, 6.636, 18.082], [10.393, 4.09, 14.222], [7.028, 3.407, 12.477], [6.342, 6.2, 16.261], [0.082, 8.297, 13.26]]}, "structure_after_r2SCAN": {"cell_angstrom": [10.5, 10.5, 29.0], "elements": "O O O Si O Si Si Si Si O O O Si O O Si O O Si O Si O O Si O Si O Si O Si O O O O O Si O O Si O Si O O O O O O Si O O O O O O O Si O Si Si Si Si O Si O O O O O Si O O O O Hf O Hf Hf O O O O O O O O O Hf Hf O O O Hf O Hf O O O O Hf O Hf O O O Hf O Hf Hf O O O O Hf Hf Hf O Hf Hf O Hf O O O Hf Hf Hf O O O Hf O Hf O O O O O O O O Hf O O O Tl Lu O Lu Lu O O O Tl O Tl O O O Lu Tl", "tags": "1010011110010111110000110000100011111101010100100001000111101011010101002212212212222111212111222221221121112122122111121111221212211121211112221111111111111111", "positions_angstrom": [[2.568, 5.018, 10.231], [8.64, 5.703, 7.475], [2.15, 9.754, 9.108], [5.654, 4.928, 6.665], [6.681, 10.021, 8.774], [5.92, 0.933, 9.07], [0.735, 4.206, 12.77], [2.559, 6.208, 11.322], [1.451, 4.708, 9.095], [6.353, 4.644, 8.111], [8.553, 8.902, 7.357], [1.384, 2.832, 12.229], [1.719, 0.686, 8.456], [7.77, 0.77, 12.123], [8.838, 9.171, 11.856], [9.091, 0.313, 11.209], [4.532, 0.546, 9.872], [0.153, 0.416, 11.866], [2.967, 1.622, 5.887], [2.766, 3.223, 5.576], [8.082, 9.222, 8.854], [2.188, 3.916, 7.945], [8.52, 6.657, 12.267], [1.359, 1.406, 11.398], [8.873, 7.211, 5.328], [7.969, 4.474, 8.322], [9.904, 9.843, 5.316], [2.728, 4.519, 6.529], [9.892, 4.346, 11.838], [0.227, 0.651, 5.857], [0.451, 7.987, 6.697], [4.494, 1.259, 5.393], [9.298, 2.01, 10.702], [9.051, 10.278, 9.638], [8.267, 4.403, 9.883], [2.801, 8.306, 9.309], [1.476, 1.579, 9.786], [6.365, 7.853, 11.645], [8.563, 2.838, 5.934], [2.733, 0.739, 11.898], [8.208, 5.837, 5.904], [6.624, 1.969, 10.111], [2.876, 1.287, 7.481], [5.237, 1.436, 12.26], [8.455, 3.114, 7.548], [5.592, 3.574, 5.8], [1.673, 5.539, 12.538], [9.53, 8.482, 6.143], [0.432, 0.506, 7.472], [6.58, 5.996, 5.857], [1.726, 0.815, 5.195], [1.98, 7.536, 10.542], [4.114, 5.325, 6.791], [0.811, 6.047, 8.484], [7.326, 1.817, 5.518], [7.981, 7.871, 11.388], [4.407, 9.412, 12.05], [4.245, 0.432, 11.472], [4.826, 8.021, 11.329], [1.43, 6.865, 7.232], [6.726, 1.964, 11.772], [1.761, 5.754, 6.08], [9.494, 3.532, 10.466], [0.24, 3.803, 9.526], [8.563, 4.352, 5.248], [4.004, 6.7, 11.889], [5.712, 1.647, 7.632], [4.358, 8.197, 9.776], [5.797, 2.002, 6.061], [8.036, 7.856, 9.738], [2.737, 7.598, 7.862], [9.898, 2.016, 5.553], [8.904, 3.494, 21.865], [10.378, 10.493, 23.25], [8.768, 1.762, 16.135], [10.379, 3.493, 23.25], [2.54, 8.743, 22.147], [7.718, 8.41, 20.079], [1.174, 5.241, 23.618], [3.653, 6.993, 21.862], [7.553, 5.348, 20.07], [6.374, 6.995, 21.668], [9.232, 1.744, 23.678], [3.981, 5.243, 23.676], [8.902, 6.996, 21.866], [7.766, 5.06, 15.279], [6.302, 3.621, 19.63], [3.488, 8.934, 18.287], [1.173, 8.744, 23.62], [6.288, 1.306, 15.257], [6.373, 10.493, 21.669], [6.182, 10.638, 19.465], [10.356, 5.306, 19.859], [9.156, 6.914, 19.347], [1.127, 3.492, 21.662], [6.422, 1.743, 23.625], [3.656, 3.493, 21.862], [9.233, 8.745, 23.679], [5.127, 3.492, 23.252], [5.056, 1.923, 19.694], [7.791, 1.744, 22.154], [3.98, 1.744, 23.675], [9.84, 6.49, 17.516], [7.521, 10.739, 17.915], [7.792, 5.244, 22.152], [5.14, 5.263, 16.048], [6.004, 7.027, 19.552], [0.895, 10.396, 19.572], [1.124, 10.492, 21.663], [2.487, 3.835, 18.761], [1.125, 6.994, 21.663], [9.234, 5.246, 23.678], [7.626, 10.439, 15.912], [7.789, 8.745, 22.155], [2.543, 5.242, 22.147], [2.233, 1.667, 20.098], [3.791, 5.058, 17.559], [3.443, 1.818, 18.471], [10.237, 1.618, 19.35], [5.124, 10.493, 23.253], [2.033, 10.818, 17.951], [7.584, 1.84, 19.975], [2.065, 5.247, 16.511], [10.623, 5.162, 16.177], [2.541, 1.744, 22.146], [10.378, 6.994, 23.25], [10.729, 6.845, 15.152], [6.422, 5.243, 23.622], [2.265, 8.39, 16.81], [5.125, 6.992, 23.252], [6.377, 3.492, 21.668], [8.72, 2.093, 18.061], [10.268, 8.785, 18.923], [5.179, 8.873, 19.68], [3.98, 8.743, 23.674], [2.403, 8.982, 19.947], [1.173, 1.744, 23.618], [7.214, 3.434, 17.847], [7.34, 6.93, 18.081], [4.637, 10.631, 17.98], [0.674, 3.563, 19.508], [3.652, 10.494, 21.863], [8.902, 10.494, 21.866], [6.421, 8.743, 23.627], [4.421, 10.378, 14.929], [6.324, 3.357, 15.925], [10.195, 3.601, 17.652], [8.307, 4.865, 13.276], [10.667, 8.338, 16.729], [6.56, 8.785, 15.576], [4.969, 5.078, 19.368], [9.492, 9.701, 15.592], [10.946, 1.234, 15.224], [4.416, 3.089, 17.19], [2.967, 7.07, 14.88], [4.419, 7.09, 17.995], [10.538, 4.194, 14.23], [7.092, 3.347, 12.497], [6.669, 6.742, 16.142], [0.388, 8.456, 13.116]]}, "run_times": ["melt and quench of 2 cells with the learned potential PET-MAD, 64 runs (160 atoms): 1,968 to 5,215 s each on 4 vCPUs (AMD EPYC, Intel Xeon).", "r²SCAN relaxation, 125 runs (160 atoms): 128 to 1,288 s each on 16 vCPUs (AMD EPYC, Intel Xeon).", "HSE06 single point, 4 runs (160 atoms): 514 to 918 s each on 16 vCPUs (AMD EPYC, Intel Xeon)."]}